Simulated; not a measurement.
{"formula": "PdPt10In6", "space_group": "C2/m", "property": "Bader charges", "method": {"name": "r²SCAN, with Bader's analysis of the density", "program": "our DFT code", "known_error": "In our tests on over 100 crystals, our DFT code's and VASP's mean charges of an element differed by 0.01 e in the median, and by about 0.3 e at most, in perchlorates, where our DFT code's match a calculation with all the electrons."}, "notes": ["Sites are numbered by element in the order of the structure's list, and are given only where an element's atoms differ by 0.05 e or more.", "A Bader charge is not an oxidation state: in a salt it's usually smaller, and in an alloy it also counts how the atoms share the space.", "Our own script averages the atoms' charges, and gives any maximum of the density on a bond between two like atoms of a non-metal or metalloid to those atoms.", "Electrons between the atoms, as in an electride, count as an atom's unless the density has a maximum there.", "The values leave out spin–orbit coupling."], "structure": {"cell": {"a": 8.871, "b": 12.244, "c": 5.643, "beta": 105.9}, "sites": [["Pd", "2a", 0, 0, 0], ["Pt", "4g", 0, 0.3319, 0], ["Pt", "4h", 0, 0.3323, 0.5], ["Pt", "4i", 0.3235, 0, 0.6756], ["Pt", "8j", 0.1749, 0.1677, 0.3144], ["In", "4i", 0.3456, 0, 0.1883], ["In", "8j", 0.146, 0.1592, 0.7939]], "relaxed_in": "r²SCAN", "starting_structure": "a calculated one from the Alexandria database"}, "values": {"mean_charges_e": {"Pd": -0.32, "Pt": -0.56, "In": 0.98}, "charges_of_unlike_sites_e": {"Pt1": -0.52, "Pt2": -0.44, "Pt3": -0.61, "Pt4": -0.61}, "mean_basin_volumes_Å3": {"Pd": 18.3, "Pt": 19.0, "In": 14.4}}, "ground_state": {"method": "r²SCAN", "program": "our DFT code", "energy_above_hull_meV_per_atom": 53, "magnetic_order": "none"}, "run_times": {"this_property": ["Our DFT code, r²SCAN single point with Bader charges (17 atoms, 324 k-points): 55 s on 16 vCPUs (Intel Xeon)."]}}